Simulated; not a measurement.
{"formula": "NbSbO4", "space_group": "Pna2_1", "property": "relaxed structure and ground state", "method": {"name": "r²SCAN+D4", "program": "dft", "in_general": "The crystal is relaxed with density functional theory in a plane-wave PAW code, using r²SCAN+D4, with spin. That is r²SCAN, a meta-GGA functional, with the D4 correction for dispersion forces. DFT starts from a learned potential's guess (PET-MAD or PET-OMat) where that lies near the starting structure, and from the starting structure too where the guess goes far. A few collinear magnetic orders are tried wherever a moment survives, and the relaxation keeps the starting symmetry unless such an order lowers it. All this is at 0 K, for perfectly ordered crystals, without zero-point energy, spin–orbit coupling or a Hubbard U. D4 adds an attraction between pairs of atoms, whose strength goes by their elements, their numbers of neighbours and their estimated charges, and a term for triples. For many elements the pairs' strength can change abruptly with the number of neighbours, which put steps of up to 40 meV per atom in the energies of their measured crystals as we scaled the cells. Such steps turned up with Be, Na, Mg, K, Ca, Cr, Mn, Fe, Co, Ni, Rb, Sr, Tc, Ru, Pd, In, Sn, Cs, Ba, Eu, Re, Os, Tl and Pb, though seldom with some of them. Smaller ones, of up to about 7 meV per atom, also turned up with some of the other elements, most often Mo and W."}, "structure": {"cell": {"a": 5.545, "b": 4.9, "c": 11.876}, "sites": [["Nb", "4a", 0.1053, 0.0146, 0], ["Sb", "4a", 0.0434, 0.4562, 0.2534], ["O", "4a", 0.0768, 0.6985, 0.4343], ["O", "4a", 0.1438, 0.2153, 0.5372], ["O", "4a", 0.1444, 0.8341, 0.8353], ["O", "4a", 0.1735, 0.1679, 0.1454]], "relaxed_in": "r²SCAN+D4", "starting_structure": "a measured one from the Crystallography Open Database", "before_relaxation": {"space_group": "Pna2_1", "cell": {"a": 5.557, "b": 4.932, "c": 11.795}, "sites": [["Nb", "4a", 0.1055, 0.0083, 0], ["Sb", "4a", 0.0255, 0.4484, 0.2516], ["O", "4a", 0.0818, 0.7112, 0.4418], ["O", "4a", 0.1303, 0.2233, 0.5443], ["O", "4a", 0.1529, 0.8324, 0.8397], ["O", "4a", 0.1779, 0.1655, 0.1505]]}}, "values": {"volume_Å3_per_atom": 13.44, "density_g_per_cm3": 5.74, "formation_energy_eV_per_atom": -2.345, "band_gap_eV": 2.95, "least_direct_gap_eV": 3.05, "magnetic_order": "none"}, "measured": ["Measured at an unlisted temperature: a = 5.557 Å, b = 4.932 Å and c = 11.795 Å (Kristallografiya 26, 341, 1981; COD 1530606). The relaxed volume is 0.2% smaller. In the measured cell, the relaxed fractional coordinates put every atom within 0.13 Å of its measured place."], "notes_on_the_results": {"notes": ["Relaxed NbSbO₄: space group Pna2_1, 24 atoms in the primitive cell, 13.44 Å³ per atom, 5.74 g/cm³", "Neighbours: Nb has 6 O at 1.84 to 2.16 Å [NbO₆ octahedron, uneven bonds, angles 76 to 101°]. Sb has 5 O (3 at 2.01 to 2.07 and 2 at 2.46 to 2.49 Å). O1 has 2 Nb at 1.90 and 2.13 Å (127° apart) and 1 Sb at 2.46 Å. O2 has 2 Nb at 1.84 and 2.07 Å (153° apart). O3 has 2 Sb at 2.01 and 2.07 Å and 1 Nb at 2.16 Å. O4 has 1 Nb at 1.92 Å and 2 Sb at 2.04 and 2.49 Å. The shortest Sb–Sb distance is 3.43 Å, Nb–Sb 3.53 Å and Nb–Nb 3.61 Å.", "Formation energy: −2.345 eV per atom, from bcc Nb (space group Im-3m), rhombohedral Sb (space group R-3m) and O₂ molecules.", "Magnetism: no moments survive from a start with parallel spins.", "Band gap (r²SCAN+D4): 2.95 eV, indirect, from Γ to the zone-boundary point k = (0, 0.5, 0.5). The least direct gap is 3.05 eV, at Γ. Here k is in the reciprocal axes of the conventional cell."]}, "run_times": {"this_calculation": ["r²SCAN+D4 single point, 2 runs (24 atoms): 32 s (36 k-points, spin-polarised) and 36 s (120 k-points) on 4 vCPUs (AMD EPYC).", "r²SCAN+D4 relaxation (24 atoms, 36 k-points, 10 steps): 13 s on 16 vCPUs (Intel Xeon).", "r²SCAN+D4 single point with band energies (24 atoms, 36 k-points, bands at 70 k-points): 40 s on 16 vCPUs (Intel Xeon).", "r²SCAN+D4 single point with band energies, 3 runs (24 atoms, 36 k-points): from 15 s (bands at 5 k-points) to 21 s (bands at 15 k-points) on 4 vCPUs (AMD EPYC), summing to 53 s.", "Together these used 22 vCPU-minutes."]}}